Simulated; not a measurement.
{"formula": "CsIn2AcBr6", "space_group": "R3", "property": "effective masses", "method": {"name": "r²SCAN+rVV10 without spin–orbit coupling or phonons, as the bare bands' conductivity masses, averaged over each edge's carriers at 300 K", "program": "The DFT code and BoltzTraP2 26.3.1", "known_error": "In our tests against HSE06 with spin–orbit coupling, r²SCAN's mean masses were 8% off for the electrons of 12 semiconductors and 13% off for the holes of nine, which were mostly too light."}, "notes": ["A carrier's mass is the harmonic mean over directions.", "The distance to the next band is the least at one k-point, among the states within 0.1 eV of the edge.", "Spin–orbit coupling on its heavy atoms can change the masses markedly.", "Coordinates of k are in the reciprocal axes of the conventional cell.", "The remaining notes are on the crystal's structure and ground state.", "The gap of a halide in r²SCAN+rVV10 is typically 25 to 35% too narrow, by our tests."], "caution": "Some of these results are doubtful; see the notes after them.", "values": {"electron_mass_mₑ": 1.3, "electron_masses_by_direction_mₑ": {"in the ab plane": 1.3, "along c": 1.2}, "electron_density_of_states_mass_mₑ": 3.6, "effective_density_of_conduction_states_at_300_K_per_cm3": 1.7e+20, "conduction_bottom_at": "near k = (0.19, 0.36, 0.89)", "distance_to_the_next_conduction_band_eV": 0.14, "hole_mass_mₑ": 3.0, "hole_masses_by_direction_mₑ": {"in the ab plane": 2.1, "along c": 18}, "hole_density_of_states_mass_mₑ": 3.2, "effective_density_of_valence_states_at_300_K_per_cm3": 1.4e+20, "valence_top_at": "Γ", "distance_to_the_next_valence_band_eV": 0.38}, "structure": {"cell": {"a": 8.581, "c": 18.669}, "sites": [["Cs", "3a", 0, 0, 0], ["In", "3a", 0, 0, 0.2487], ["In", "3a", 0, 0, 0.7704], ["Ac", "3a", 0, 0, 0.5428], ["Br", "9b", 0.049, 0.319, 0.1415], ["Br", "9b", 0.0962, 0.706, 0.3222]], "relaxed_in": "r²SCAN+rVV10", "starting_structure": "a calculated one from the Alexandria database"}, "ground_state": {"method": "r²SCAN+rVV10", "program": "dft", "energy_above_hull_meV_per_atom": 102, "magnetic_order": "none"}, "notes_on_the_results": {"notes": ["With spin–orbit coupling the valence top is at a point near k = (0, 0, 0.31), so the holes' masses may differ from these.", "The remaining notes are on the crystal's structure and ground state.", "The crystal's relaxation moved far from the starting structure."]}, "run_times": {"this_property": ["r²SCAN+rVV10 single point with band energies, 2 runs (10 atoms, 3×3×3 k-mesh): 38 s (bands at 1 k-point) and 68 s (bands at 30 k-points) on 4 vCPUs (Intel Xeon).", "r²SCAN+rVV10 single point with band energies, 4 runs (10 atoms, 3×3×3 k-mesh): from 47 s (bands at 253 k-points) to 98 s (bands at 320 k-points) on 16 vCPUs (Intel Xeon), summing to 5.2 min.", "BoltzTraP2, band interpolation and Boltzmann transport (10 atoms, 5 bands, 475 irreducible k-points): 4 s on 4 vCPUs (Intel Xeon).", "Together these used 91 vCPU-minutes."]}}